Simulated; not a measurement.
{"formula": "Ti3Al", "space_group": "P6_3/mmc", "property": "pair of antisites", "of": {"defect": "Al and Ti on each other's sites", "charge": 0}, "method": {"name": "r²SCAN supercell, relaxed in a fixed cell", "program": "dft", "known_error": "It wasn't checked against measurement; in seven tests a larger cell changed it by up to 0.34 eV, and may change it by more where the two atoms aren't neighbours or leave their sites."}, "notes": ["Two nearby atoms of unlike elements, from among Al and Ti, were exchanged in a supercell of 48 atoms that repeats every 9.3 Å, and all atoms were relaxed in the fixed cell."], "caution": "The crystal's structure or ground state is in some doubt; see the notes after the results.", "values": {"energy_to_exchange_two_nearby_atoms_eV": 0.96}, "structure": {"cell": {"a": 5.747, "c": 4.631}, "sites": [["Ti", "6h", 0.8298, 0.6596, 0.25], ["Al", "2c", "1/3", "2/3", 0.25]], "relaxed_in": "r²SCAN", "starting_structure": "a calculated one from the Materials Project"}, "ground_state": {"method": "r²SCAN", "program": "dft", "energy_above_hull_meV_per_atom": 0, "magnetic_order": "none"}, "notes_on_the_results": {"notes": ["The cheapest pair is Al–Ti (2.83 Å), whose exchange takes 0.96 eV.", "The mean distance to the atoms that were nearest to each site goes from 2.85 to 2.86 Å with Ti on Al's site and from 2.86 to 2.85 Å with Al on Ti's site.", "It has a moment of 0.43 μB.", "A learned potential (PET-OMat) gave DFT its first guesses, and found no other low minimum by pushing the atoms around this pair, leaving aside any in which it goes back. Also relaxed: Al–Ti (2.87 Å), 0.09 eV higher.", "The remaining notes are on the crystal's structure and ground state.", "Learned potentials relaxed some other structures of this formula and put them higher, and DFT didn't calculate them, so one may still be lower."]}, "run_times": {"this_property": ["The learned potential PET-OMat, relaxations of a supercell with an antisite pair (48 atoms, 2 defect positions): 18 s on 16 vCPUs (Intel Xeon).", "r²SCAN relaxation in a fixed cell, 5 runs (48 atoms, 3×3×3 k-mesh): from 2.8 min (5 steps) to 15 min (spin-polarised, 3 steps) on 16 vCPUs, summing to 36 min.", "r²SCAN single point, 4 runs (48 atoms, spin-polarised): from 41 min (3×3×3 k-mesh) to 93 min (252 k-points) on 16 vCPUs, summing to 3.7 h.", "r²SCAN single point, 2 runs (8 atoms): 5 s (162 k-points) and 14 s (1,512 k-points) on 4 vCPUs (AMD EPYC).", "Together these used 69 vCPU-hours.", "Its runs, timed or not, include those on the perfect crystal."]}}